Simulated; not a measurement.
{"formula": "La3InSn3", "space_group": "C2/m", "property": "band gap", "method": {"name": "HSE06, without phonons or spin–orbit coupling", "program": "dft", "known_error": "In our tests HSE06 closed several narrow gaps, of up to 0.3 eV, and an optical one of 0.75 eV. A zero can also be false where the real crystal has a lower symmetry."}, "structure": {"cell": {"a": 12.147, "b": 4.745, "c": 15.67, "beta": 107.25}, "sites": [["La", "4i", 0.013, 0, 0.3766], ["La", "4i", 0.1065, 0, 0.9232], ["La", "4i", 0.2303, 0, 0.2271], ["In", "4i", 0.2725, 0, 0.6217], ["Sn", "4i", 0.3667, 0, 0.4589], ["Sn", "4i", 0.3826, 0, 0.9238], ["Sn", "4i", 0.4971, 0, 0.777]], "relaxed_in": "r²SCAN", "starting_structure": "a calculated one from the Alexandria database"}, "values": {"band_gap_eV": 0.0, "band_gap_with_spin_orbit_eV": null}, "ground_state": {"method": "r²SCAN", "program": "dft", "energy_above_hull_meV_per_atom": 51, "band_gap_eV": 0.0, "band_gap_with_spin_orbit_eV": 0.0, "magnetic_order": "none"}, "notes_on_the_results": {"notes": ["HSE06 with spin–orbit coupling wasn't run, since so plain a metal would have no gap with it either."]}, "run_times": {"this_property": ["HSE06 single point with band energies (14 atoms, 54 k-points, bands at 11 k-points): 55 s on 32 vCPUs (AMD EPYC)."]}}